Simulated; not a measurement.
{"formula": "Ca6AgAu2", "space_group": "Immm", "property": "Bader charges", "method": {"name": "r²SCAN, with Bader's analysis of the density", "program": "our DFT code", "known_error": "In our tests on over 100 crystals, our DFT code's and VASP's mean charges of an element differed by 0.01 e in the median, and by about 0.3 e at most, in perchlorates, where our DFT code's match a calculation with all the electrons."}, "notes": ["Sites are numbered by element in the order of the structure's list, and are given only where an element's atoms differ by 0.05 e or more.", "A Bader charge is not an oxidation state: in a salt it's usually smaller, and in an alloy it also counts how the atoms share the space.", "Our own script averages the atoms' charges, and gives any maximum of the density on a bond between two like atoms of a non-metal or metalloid to those atoms.", "Electrons between the atoms, as in an electride, count as an atom's unless the density has a maximum there.", "The values leave out spin–orbit coupling."], "values": {"mean_charges_e": {"Ca": 1.16, "Ag": -2.24, "Au": -2.37}, "charges_of_unlike_sites_e": {"Ca1": 1.04, "Ca2": 1.19, "Ca3": 1.26, "Ag1": -1.57, "Ag2": -2.91}, "mean_basin_volumes_Å3": {"Ca": 19.8, "Ag": 57.0, "Au": 48.6}}, "structure": {"cell": {"a": 9.702, "b": 10.101, "c": 11.138}, "sites": [["Ca", "8l", 0, 0.1909, 0.2454], ["Ca", "8m", 0.3145, 0, 0.3429], ["Ca", "8n", 0.2862, 0.1751, 0], ["Ag", "2a", 0, 0, 0], ["Ag", "2c", 0.5, 0.5, 0], ["Au", "4g", 0, 0.3103, 0], ["Au", "4j", 0.5, 0, 0.1333]], "relaxed_in": "r²SCAN", "starting_structure": "a calculated one from the Alexandria database"}, "ground_state": {"method": "r²SCAN", "program": "our DFT code", "energy_above_hull_meV_per_atom": 44, "magnetic_order": "none"}, "run_times": {"this_property": ["Our DFT code, r²SCAN single point with Bader charges (18 atoms, 192 k-points): 34 s on 16 vCPUs (Intel Xeon)."]}}